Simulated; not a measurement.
{"formula": "SrTeO4", "space_group": "Pbcn", "property": "lattice thermal conductivity", "of": {"temperature_K": 600}, "method": {"name": "the phonons' Boltzmann equation with three-phonon, four-phonon and isotope scattering, and wave-like tunnelling between branches, on forces from r²SCAN", "program": "The DFT code, phono3py 4.13 and FourPhonon 1.3, with our own scripts for the force constants", "known_error": "In our test of r²SCAN near 300 K on 44 crystals that are bonded in three dimensions, it lay typically 13% above single crystals' measured values and 50% above polycrystals', and one in ten was off by a factor of 2."}, "notes": ["The conductivity is a mean over directions, for the perfect lattice as it is at 0 K, whether or not that survives to this temperature.", "The force constants were fitted to the forces in 58 randomly displaced supercells, with Born charges found by perturbation theory with r²SCAN.", "The strongest bonds set the cubic forces' share, which says little of a loosely held atom.", "The carriers' medians are weighted by the heat that each mode carries, and that of the free path needn't be the product of the other two. These medians follow whichever modes still carry the heat, so more scattering can raise them.", "Branches are counted from the lowest at each wavevector.", "The phonons' mesh has 243 wavevectors, and a listed mode's share of the heat is that of all its equivalent wavevectors together. The modes nearest Γ also stand for the longer waves that the mesh misses, so their shares, and those of the lowest frequencies, depend on the mesh.", "Tunnelling between branches is in the conductivity, and is left out of the shares of the heat and of the medians.", "The grains' walls are taken to scatter every phonon. The values by axis within one grain have the bulk crystal's tunnelling.", "An element's sites are numbered in the order in which the structure lists them.", "Wavevectors q are in the reciprocal axes of the conventional cell.", "The values leave out spin–orbit coupling.", "The remaining notes are on the crystal's structure and ground state.", "The gap in r²SCAN is typically 20 to 30% too narrow, by our tests."], "values": {"conductivity_W_per_m_K": 1.6, "conductivity_by_axis_W_per_m_K": {"a": 1.7, "b": 1.1, "c": 2.1}, "isotopically_pure_conductivity_W_per_m_K": 1.6, "conductivity_in_100_nm_grains_W_per_m_K": 1.4, "conductivity_by_axis_within_one_100_nm_grain_W_per_m_K": {"a": 1.4, "b": 0.93, "c": 1.8}, "frequency_below_which_heat_is_carried_in_100_nm_grains_cm-1": {"50%": 58, "90%": 337}, "percent_of_heat_by_the_lowest_three_branches_in_100_nm_grains": 48, "lattice_thermal_diffusivity_mm2_per_s": 0.65, "isochoric_heat_capacity_MJ_per_m3_K": 2.47, "heat_carriers": {"median_free_path_nm": 8.2, "median_speed_km_per_s": 2.1, "median_lifetime_ps": 4.2, "percent_of_heat_capacity_that_carries_half_the_heat": 1.0}, "frequency_below_which_heat_is_carried_cm-1": {"50%": 50, "90%": 272}, "percent_of_heat_by_frequency_cm-1": {"0 to 100": 78, "100 to 200": 9, "200 to 300": 4, "300 to 400": 3, "400 to 500": 0, "500 to 600": 3, "over 600": 3}, "percent_of_heat_by_branch": {"1": 20, "2": 20, "3": 14, "4": 5, "5": 8, "6": 4, "7 to 72": 28}, "modes_that_carry_the_most_heat": [{"branch": 3, "at": "q = (1/9, 0, 0)", "equivalent_wavevectors": 2, "frequency_cm-1": 30, "speed_km_per_s": 4.3, "lifetime_ps": 23, "percent_of_heat": 4.7}, {"branch": 1, "at": "q = (0, 0, 1/9)", "equivalent_wavevectors": 2, "frequency_cm-1": 22, "speed_km_per_s": 3.0, "lifetime_ps": 39, "percent_of_heat": 4.3}, {"branch": 2, "at": "q = (1/9, 0, 1/9)", "equivalent_wavevectors": 4, "frequency_cm-1": 25, "speed_km_per_s": 2.4, "lifetime_ps": 30, "percent_of_heat": 3.5}, {"branch": 5, "at": "q = (0, 1/3, 0)", "equivalent_wavevectors": 2, "frequency_cm-1": 46, "speed_km_per_s": 5.2, "lifetime_ps": 6.6, "percent_of_heat": 2.9}, {"branch": 1, "at": "q = (1/9, 1/3, 0)", "equivalent_wavevectors": 4, "frequency_cm-1": 26, "speed_km_per_s": 2.6, "lifetime_ps": 17, "percent_of_heat": 2.9}, {"branch": 3, "at": "q = (0, 0, 1/9)", "equivalent_wavevectors": 2, "frequency_cm-1": 38, "speed_km_per_s": 4.0, "lifetime_ps": 11, "percent_of_heat": 2.3}, {"branch": 1, "at": "q = (1/9, 1/3, 1/9)", "equivalent_wavevectors": 8, "frequency_cm-1": 30, "speed_km_per_s": 2.2, "lifetime_ps": 9.1, "percent_of_heat": 1.8}, {"branch": 1, "at": "q = (1/9, 0, 1/9)", "equivalent_wavevectors": 4, "frequency_cm-1": 22, "speed_km_per_s": 2.6, "lifetime_ps": 13, "percent_of_heat": 1.8}], "heat_capacity_weighted_anharmonic_linewidth_percent_of_frequency": 3.9, "cubic_forces_at_classical_thermal_displacements_percent_of_harmonic": 18, "four_phonon_percent_of_heat_carrying_phonons_scattering": 12, "tunnelling_percent_of_conductivity": 19}, "structure": {"cell": {"a": 5.6, "b": 13.15, "c": 5.03}, "sites": [["Sr", "4c", 0, 0.1664, 0.25], ["Te", "4c", 0, 0.4302, 0.25], ["O", "8d", 0.1874, 0.4577, 0.5724], ["O", "8d", 0.2143, 0.3333, 0.1314]], "relaxed_in": "r²SCAN", "starting_structure": "a measured one from the Crystallography Open Database"}, "ground_state": {"method": "r²SCAN", "program": "dft", "energy_above_hull_meV_per_atom": 0, "magnetic_order": "none"}, "notes_on_the_results": {"notes": ["The conductivity would be 12% higher without four-phonon scattering, and unchanged in the relaxation-time approximation.", "Our own correction for the longest sound waves, which phono3py's mesh samples poorly, gives 11% of the conductivity.", "Tunnelling isn't calculated again for the mean values without four-phonon scattering, with one isotope of each element and in grains, but is held at 0.31 W/(m K).", "By the fitted force constants, the lowest optical mode at Γ is 45 cm⁻¹, with 62% of its kinetic energy on Sr, 25% on O (19% on O2) and 13% on Te; and the lowest mode of the waves that double the cell, at q = (0, 1/2, 0), is 23 cm⁻¹, with 38% of its kinetic energy on Sr, 38% on Te and 24% on O (13% on O2 and 11% on O1). Under 40 cm⁻¹ the fit can be off by tens of cm⁻¹, and can hide a weak instability.", "A separate calculation of its harmonic spectrum, by frozen waves, found no imaginary mode at its own wavevectors."]}, "run_times": {"this_property": ["Drawing of randomly displaced supercells: 2 s on 4 vCPUs (AMD EPYC).", "r²SCAN single point, 58 runs: from 8 s (72 atoms, 4 k-points) to 43 s (120 atoms, 2×2×2 k-mesh) on 16 vCPUs, summing to 15 min.", "r²SCAN single point, 4 runs (72 atoms, 3 k-points): 24 to 26 s each on 4 vCPUs (AMD EPYC), summing to 1.7 min.", "r²SCAN DFPT permittivity and Born charges with their ground state (24 atoms, 24 k-points, further k-points of its own for the field's response): 30 s on 16 vCPUs (AMD EPYC).", "phono3py and FourPhonon, phonon Boltzmann transport with three-phonon scattering and randomly sampled four-phonon processes, after a fit of force constants to given forces (24 atoms, 243 three-phonon q-points): 5.4 min on 16 vCPUs (Intel Xeon).", "Together these used 5.8 vCPU-hours."]}}